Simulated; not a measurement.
{"formula": "BaZnAsF", "space_group": "P4/nmm", "property": "point defect", "of": {"defect": "Zn vacancy"}, "method": {"name": "HSE06 supercell at one k-point, with the atoms held where r²SCAN left them after a search in PBEsol, and corrected for its size", "program": "VASP 6.6.1, with our DFT code for the band gap and the permittivities, and pydefect 0.10.1 for the correction"}, "notes": ["Charges from +2 to −2 were calculated, in a supercell of 48 atoms whose images lie 9.5 Å apart. There, at one mean-value k-point, away from Γ, VASP relaxed 20 defect structures with PBEsol, and then, with r²SCAN, the best at each charge that the defect held. A relaxation stops, often at its first step in the second functional, once it is predicted to gain under 4 meV more in the first or 8 meV in the second, and that gain is counted. One that runs out of steps may have up to 50 meV left. The size correction (after Kumagai and Oba) uses a static permittivity of 13.5 to 17.8 by axis.", "At a charge of 0 or above, the vacancy's holes can bond the anions around it in many ways. So further starting structures brought those anions together, or moved one towards the empty site. The most promising new structures, if any, were also relaxed in r²SCAN, and count where it finds them clearly lower. A still lower one isn't ruled out."], "caution": "Some of these results are doubtful; see the notes after them.", "values": {"host_band_gap_eV": 1.01, "stable_charges": [0, -2], "further_charges_may_be_stable": true, "transition_levels": [{"charges": "0/-2", "above_valence_band_eV": 0.16, "below_conduction_band_eV": 0.85}]}, "structure": {"origin_choice": 2, "cell": {"a": 4.234, "c": 9.566}, "sites": [["Ba", "2c", 0.25, 0.25, 0.3366], ["Zn", "2a", 0.75, 0.25, 0], ["As", "2c", 0.25, 0.25, 0.8455], ["F", "2b", 0.75, 0.25, 0.5]], "relaxed_in": "r²SCAN", "starting_structure": "a calculated one from the Materials Project"}, "ground_state": {"method": "r²SCAN", "program": "our DFT code", "energy_above_hull_meV_per_atom": 0, "magnetic_order": "none"}, "notes_on_the_results": {"notes": ["VASP then ran HSE06 on four of the defect's structures and on the perfect cell, with the atoms held. Those are the states that were stable in r²SCAN or might become so, and the hybrid hasn't tested any other charge. The valence-band top is the perfect cell's highest level, moved by r²SCAN's step from its k-point to the true top, and the gap of 1.0 eV is HSE06's by our DFT code.", "As the Fermi level rises through the gap, the defect's charge goes from 0 to −2. (0/−2) lies 0.16 eV above the valence-band top and 0.85 eV below the conduction-band bottom. It takes more than one electron at once, but there the charge −1 lies 0.01 eV higher by a hydrogen-like estimate, so near that a negative U isn't shown. No positive state was found to be stable in the gap (though the crossing (+2/0) lies only 0.04 eV inside the valence band).", "Counting from the valence-band top, the study from r²SCAN's energies, in the same gap, has (0/−1) at 0.07 eV; (−1/−2) shallow, about 0.15 eV from the valence-band top by a hydrogen-like model.", "At a charge of −2, its 4 nearest As (at first 2.58 Å away) move about 0.05 Å outwards, and its 4 nearest Zn (at first 2.99 Å away) move about 0.2 Å inwards. At a charge of 0, its 4 nearest As (at first 2.58 Å away) move by up to 0.2 Å outwards and 0.7 Å inwards, and its 4 nearest Zn (at first 2.99 Å away) move by up to 0.5 Å outwards and 0.2 Å inwards, and two As have formed a bond of 2.72 Å.", "In HSE06 some of the charge is in a band at a charge of −1, so that state is left out.", "These further numbers aren't settled. A state at a charge of −1 isn't counted, since some of the charge is in a band. If it is counted, then by HSE06's own states, at +2, 0, −1 and −2, (−1/−2) lies 0.40 eV above the valence-band top. The energy of so spread a hole depends on the cell. At its one k-point, the perfect crystal's highest filled level lies 0.16 eV below the valence-band top, and the hole gains up to 0.13 eV by exchange with itself.", "A charge of −1 came out stable in r²SCAN, and here its energy is only an estimate, so the level that skips it may be false.", "The remaining notes are on the crystal's structure and ground state.", "At its size, the gap in r²SCAN is typically 20 to 40% too narrow, by our tests, and can be under half the real one."], "on_the_method": {"known_error": "This sort of defect wasn't checked systematically, but donors' levels deeper than 0.1 eV were 0.3 eV from measured ones on average, and anion vacancies' 0.5 eV."}}, "run_times": {"this_property": ["Our DFT code, r²SCAN single point (8 atoms, 64 k-points): 8 s on 4 vCPUs (AMD EPYC).", "Our DFT code, HSE06 single point (8 atoms, 147 k-points): 38 s on 16 vCPUs (AMD EPYC).", "Our DFT code, r²SCAN single point with band energies (8 atoms, 147 k-points, bands at 4 k-points): 7 s on 4 vCPUs (AMD EPYC).", "Our DFT code, r²SCAN DFPT Γ-point phonons, permittivity and Born charges with their ground state (8 atoms, 256 k-points, further k-points of its own for the field's response): 78 s on 16 vCPUs (AMD EPYC).", "pydefect, finite-size charge corrections, 20 runs: 2 to 3 s each on 4 vCPUs, summing to 46 s.", "Its runs, timed or not, include those on the perfect crystal, and the semilocal search for the defect's structures."]}}